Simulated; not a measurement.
{"formula": "NiGa2Se4", "space_group": "P-3m1", "property": "band gap", "method": {"name": "HSE06, without phonons or spin–orbit coupling", "program": "dft", "known_error": "In our tests on 44 magnetic insulators of 3d metals, HSE06 missed the measured gap, mostly an edge of absorption, by 0.7 eV on average, and was usually too wide."}, "notes": ["Whether the gap is direct is judged in the zone of the magnetic cell, which is 4 times as large as the crystal's primitive cell and folds its bands.", "HSE06 can open a false gap in a magnetic chalcogenide, pnictide or intermetallic compound of V, Cr, Fe, Co or Ni that is really a metal, or make a real gap far too wide: in one of our tests three times the measured one.", "The remaining notes are on the crystal's structure and ground state.", "r²SCAN+rVV10 can choose the wrong magnetic order, or give one to a crystal that really has none."], "caution": "The crystal's structure or ground state is in some doubt; see the notes after the results.", "values": {"band_gap_eV": 1.51, "gap_type": "indirect", "least_direct_gap_eV": 1.7}, "structure": {"cell": {"a": 3.787, "c": 12.687}, "sites": [["Ni", "1a", 0, 0, 0], ["Ga", "2d", "1/3", "2/3", 0.2818], ["Se", "2d", "1/3", "2/3", 0.0977], ["Se", "2d", "1/3", "2/3", 0.6296]], "relaxed_in": "r²SCAN+rVV10", "starting_structure": "a calculated one, made by putting other elements into a structure from the Materials Project or the Crystallography Open Database and relaxing it with the learned potential PET-OMat"}, "ground_state": {"method": "r²SCAN+rVV10", "program": "dft", "energy_above_hull_meV_per_atom": 0, "band_gap_eV": 0.92, "magnetic_order": "antiferromagnetic"}, "notes_on_the_results": {"notes": ["The remaining notes are on the crystal's structure and ground state.", "A non-collinear magnetic order, of which none was calculated, is likely to be lower.", "In its magnetic order, a distortion shifts atoms by up to 0.05 Å, which is averaged out in the structure that is given."]}, "run_times": {"this_property": ["HSE06 single point with band energies (28 atoms, 18 k-points, bands at 11 k-points, spin-polarised): 2.7 min on 32 vCPUs (AMD EPYC)."]}}